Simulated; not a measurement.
{"formula": "FeNb3S6", "space_group": "P6_322", "property": "a calculation that gave no result", "of": {"calculation": "small strains"}, "method": {"name": "small strains, for the crystal as relaxed in r²SCAN", "program": "The DFT code for the ground state"}, "notes": ["The remaining notes are on the crystal's structure and ground state.", "Without a U, r²SCAN can turn an insulating sulfide or selenide with moments into a metal, as r²SCAN did GaV₄S₈ in our tests, though most such metals had no gap in HSE06 either.", "r²SCAN can give a metal moments that are too large, or that the real one lacks, and can choose the wrong order."], "caution": "The crystal's structure or ground state is in some doubt; see the notes after the results.", "structure": {"cell": {"a": 5.805, "c": 12.242}, "sites": [["Fe", "2c", "1/3", "2/3", 0.25], ["Nb", "2a", 0, 0, 0], ["Nb", "4f", "1/3", "2/3", 0.5021], ["S", "12i", -0.001, 0.3321, 0.6275]], "relaxed_in": "r²SCAN", "starting_structure": "a measured one from the Crystallography Open Database"}, "ground_state": {"method": "r²SCAN", "program": "dft", "energy_above_hull_meV_per_atom": 0, "magnetic_order": "antiferromagnetic"}, "notes_on_the_results": {"notes": ["A strained cell's electrons did not reach self-consistency.", "The remaining notes are on the crystal's structure and ground state.", "In its magnetic order, a distortion shifts atoms by up to 0.01 Å, which is averaged out in the structure that is given."]}, "run_times": {"this_calculation": ["r²SCAN relaxation in a fixed cell for the elastic constants, with its SCF unconverged, 5 runs (40 atoms, 320 k-points, spin-polarised): 53 min to 2.1 h each on 16 vCPUs (AMD EPYC), summing to 6.8 h.", "r²SCAN relaxation in a fixed cell for the elastic constants, 3 runs (40 atoms, 320 k-points, spin-polarised, 5 steps): 2.0 to 2.8 h each on 16 vCPUs (AMD EPYC), summing to 7.0 h.", "Together these used 221 vCPU-hours."]}}